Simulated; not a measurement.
{"series": "A metal's adatom takes a ligand from the terrace and desorbs (the metal and its face: Nb on Nb(110); the atoms of that element that it already has: 3; its other ligands, which are O atoms: 0; the atoms of that element on the cell's terrace: 1)", "what_changes": "the element that it takes", "about": "These values are gathered from the members' own records, and the series may have further members that aren't given here. A pair of members is compared in the methods that have both. The methods disagree on it if two put it in opposite orders, each by more than any stated margin, and it's otherwise too close to tell if one is within that margin. Signs are counted likewise. A percentage is null where the mean size is within the margin. Agreement between methods doesn't show that they're right.", "quantities": [{"quantity": "the barrier to the ligand's uptake, from the lowest earlier minimum, in eV", "methods_and_checks": ["Plane-wave PAW DFT on slabs in the DFT code, with no zero-point terms. A learned potential proposed the structures, r²SCAN+rVV10 converged them, and any other method is a single point on those. This sort of step hasn't been checked against measurements. In a related check of 14 measured bonds of H, O, Cl and I atoms to metals, r²SCAN+rVV10 overbound by a mean 12% (28% in the four with a halogen), where RPBE erred by 5%. RPBE has no dispersion term, so can put a state that dispersion binds, as it does a large adsorbed molecule, far too high. The methods' agreement is therefore also counted without it. Each member's path starts from just one arrangement. So a difference of several tenths of an eV, or as much as a barrier itself, may only reflect the side from which the ligand comes, or a missed path."], "members": [{"member": "F", "note": "Its own record lists a doubt. The barrier's saddle is that of the approach across the terrace, with the new bond's atoms still 4.0 Å apart. The new bond forms over another saddle than the barrier's, which r²SCAN+rVV10 puts at +0.41 eV from the surface before the step.", "r²SCAN+rVV10": 0.46, "rev-vdW-DF2": 0.31, "RPBE": 0.29}, {"member": "Cl", "note": "Its own record lists a doubt. The barrier counts from before a move of 1.8 Å to the path's start, whose own saddle wasn't located. Its path ends 0.20 eV above the lowest adsorbed product found. ", "r²SCAN+rVV10": 0.44, "rev-vdW-DF2": 0.39, "RPBE": 0.4}, {"member": "Br", "note": "Its own record lists a doubt. The barrier's saddle is that of the approach across the terrace, with the new bond's atoms still 3.9 Å apart.", "r²SCAN+rVV10": 0.49, "rev-vdW-DF2": 0.47, "RPBE": 0.48}], "agreement": {"margin": 0.03, "all methods but RPBE": {"on_each_member's_sign": {"agree": 3, "disagree": 0}, "on_each_pair's_order": {"agree": 1, "disagree": 0, "too_close_to_tell": 2}}, "all methods": {"on_each_member's_sign": {"agree": 3, "disagree": 0}, "on_each_pair's_order": {"agree": 1, "disagree": 0, "too_close_to_tell": 2}}, "rev-vdW-DF2 against r²SCAN+rVV10": {"on_each_member's_sign": {"agree": 3, "disagree": 0}, "on_each_pair's_order": {"agree": 1, "disagree": 0, "too_close_to_tell": 2}, "mean_difference": -0.0733, "mean_absolute_difference_as_percent_of_the_mean_size": 15.8, "mean_absolute_difference_in_changes_between_members_as_percent_of_their_mean_size": 260.0}, "RPBE against r²SCAN+rVV10": {"on_each_member's_sign": {"agree": 3, "disagree": 0}, "on_each_pair's_order": {"agree": 1, "disagree": 0, "too_close_to_tell": 2}, "mean_difference": -0.0733, "mean_absolute_difference_as_percent_of_the_mean_size": 15.8, "mean_absolute_difference_in_changes_between_members_as_percent_of_their_mean_size": 320.0}}}, {"quantity": "the reaction energy of the ligand's uptake, to the lowest adsorbed product found, in eV", "methods_and_checks": ["Plane-wave PAW DFT on slabs in the DFT code, with no zero-point terms. A learned potential proposed the structures, r²SCAN+rVV10 converged them, and any other method is a single point on those. This sort of step hasn't been checked against measurements. In a related check of 14 measured bonds of H, O, Cl and I atoms to metals, r²SCAN+rVV10 overbound by a mean 12% (28% in the four with a halogen), where RPBE erred by 5%. RPBE has no dispersion term, so can put a state that dispersion binds, as it does a large adsorbed molecule, far too high. The methods' agreement is therefore also counted without it."], "members": [{"member": "F", "note": "Its own record lists a doubt.", "r²SCAN+rVV10": 0.09, "rev-vdW-DF2": -0.11, "RPBE": -0.17}, {"member": "Cl", "note": "Its own record lists a doubt.", "r²SCAN+rVV10": 0.19, "rev-vdW-DF2": 0.16, "RPBE": 0.21}, {"member": "Br", "note": "Its own record lists a doubt.", "r²SCAN+rVV10": 0.2, "rev-vdW-DF2": 0.22, "RPBE": 0.27}], "agreement": {"margin": 0.03, "all methods but RPBE": {"on_each_member's_sign": {"agree": 2, "disagree": 1}, "on_each_pair's_order": {"agree": 2, "disagree": 0, "too_close_to_tell": 1}}, "all methods": {"on_each_member's_sign": {"agree": 2, "disagree": 1}, "on_each_pair's_order": {"agree": 2, "disagree": 0, "too_close_to_tell": 1}}, "rev-vdW-DF2 against r²SCAN+rVV10": {"on_each_member's_sign": {"agree": 2, "disagree": 1}, "on_each_pair's_order": {"agree": 2, "disagree": 0, "too_close_to_tell": 1}, "mean_difference": -0.07, "mean_absolute_difference_as_percent_of_the_mean_size": 52.1, "mean_absolute_difference_in_changes_between_members_as_percent_of_their_mean_size": 200.0}, "RPBE against r²SCAN+rVV10": {"on_each_member's_sign": {"agree": 2, "disagree": 1}, "on_each_pair's_order": {"agree": 2, "disagree": 0, "too_close_to_tell": 1}, "mean_difference": -0.0567, "mean_absolute_difference_as_percent_of_the_mean_size": 72.9, "mean_absolute_difference_in_changes_between_members_as_percent_of_their_mean_size": 300.0}}}, {"quantity": "the desorption energy of the lowest adsorbed product found, in eV", "methods_and_checks": ["Plane-wave PAW DFT on slabs in the DFT code, with no zero-point terms. A learned potential proposed the structures, r²SCAN+rVV10 converged them, and any other method is a single point on those. This sort of step hasn't been checked against measurements. In a related check of 14 measured bonds of H, O, Cl and I atoms to metals, r²SCAN+rVV10 overbound by a mean 12% (28% in the four with a halogen), where RPBE erred by 5%. RPBE has no dispersion term, so can put a state that dispersion binds, as it does a large adsorbed molecule, far too high. The methods' agreement is therefore also counted without it."], "members": [{"member": "F", "note": "Its own record lists a doubt.", "r²SCAN+rVV10": 3.81, "rev-vdW-DF2": 3.43, "RPBE": 2.12}, {"member": "Cl", "note": "Its own record lists a doubt.", "r²SCAN+rVV10": 6.17, "rev-vdW-DF2": 5.55, "RPBE": 3.3}, {"member": "Br", "note": "Its own record lists a doubt.", "r²SCAN+rVV10": 6.73, "rev-vdW-DF2": 6.07, "RPBE": 3.83}], "agreement": {"margin": 0.03, "all methods but RPBE": {"on_each_member's_sign": {"agree": 3, "disagree": 0}, "on_each_pair's_order": {"agree": 3, "disagree": 0}}, "all methods": {"on_each_member's_sign": {"agree": 3, "disagree": 0}, "on_each_pair's_order": {"agree": 3, "disagree": 0}}, "rev-vdW-DF2 against r²SCAN+rVV10": {"on_each_member's_sign": {"agree": 3, "disagree": 0}, "on_each_pair's_order": {"agree": 3, "disagree": 0}, "mean_difference": -0.553, "mean_absolute_difference_as_percent_of_the_mean_size": 9.9, "mean_absolute_difference_in_changes_between_members_as_percent_of_their_mean_size": 9.6}, "RPBE against r²SCAN+rVV10": {"on_each_member's_sign": {"agree": 3, "disagree": 0}, "on_each_pair's_order": {"agree": 3, "disagree": 0}, "mean_difference": -2.49, "mean_absolute_difference_as_percent_of_the_mean_size": 44.6, "mean_absolute_difference_in_changes_between_members_as_percent_of_their_mean_size": 41.4}}}, {"quantity": "the reaction energy, to the product in the gas, in eV", "methods_and_checks": ["Plane-wave PAW DFT on slabs in the DFT code, with no zero-point terms. A learned potential proposed the structures, r²SCAN+rVV10 converged them, and any other method is a single point on those. This sort of step hasn't been checked against measurements. In a related check of 14 measured bonds of H, O, Cl and I atoms to metals, r²SCAN+rVV10 overbound by a mean 12% (28% in the four with a halogen), where RPBE erred by 5%. RPBE has no dispersion term, so can put a state that dispersion binds, as it does a large adsorbed molecule, far too high. The methods' agreement is therefore also counted without it."], "members": [{"member": "F", "note": "Its own record lists a doubt.", "r²SCAN+rVV10": 3.91, "rev-vdW-DF2": 3.32, "RPBE": 1.95}, {"member": "Cl", "note": "Its own record lists a doubt.", "r²SCAN+rVV10": 6.36, "rev-vdW-DF2": 5.71, "RPBE": 3.52}, {"member": "Br", "note": "Its own record lists a doubt.", "r²SCAN+rVV10": 6.93, "rev-vdW-DF2": 6.28, "RPBE": 4.1}], "agreement": {"margin": 0.03, "all methods but RPBE": {"on_each_member's_sign": {"agree": 3, "disagree": 0}, "on_each_pair's_order": {"agree": 3, "disagree": 0}}, "all methods": {"on_each_member's_sign": {"agree": 3, "disagree": 0}, "on_each_pair's_order": {"agree": 3, "disagree": 0}}, "rev-vdW-DF2 against r²SCAN+rVV10": {"on_each_member's_sign": {"agree": 3, "disagree": 0}, "on_each_pair's_order": {"agree": 3, "disagree": 0}, "mean_difference": -0.63, "mean_absolute_difference_as_percent_of_the_mean_size": 11.0, "mean_absolute_difference_in_changes_between_members_as_percent_of_their_mean_size": 2.0}, "RPBE against r²SCAN+rVV10": {"on_each_member's_sign": {"agree": 3, "disagree": 0}, "on_each_pair's_order": {"agree": 3, "disagree": 0}, "mean_difference": -2.54, "mean_absolute_difference_as_percent_of_the_mean_size": 44.4, "mean_absolute_difference_in_changes_between_members_as_percent_of_their_mean_size": 29.1}}}]}